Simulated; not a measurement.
{"formula": "MgWO4", "space_group": "P2/c", "property": "relaxed structure and ground state", "method": {"name": "r²SCAN", "program": "VASP 6.6.1", "in_general": "The crystal is relaxed with density functional theory in VASP, a plane-wave PAW code, using r²SCAN, a meta-GGA functional, with spin. DFT starts from a learned potential's guess (PET-MAD or PET-OMat) where that lies near the starting structure, and from the starting structure too where the guess goes far. A few collinear magnetic orders are tried wherever a moment survives, and the relaxation keeps the starting symmetry unless such an order lowers it. All this is at 0 K, for perfectly ordered crystals, without zero-point energy, spin–orbit coupling, a Hubbard U or long-range dispersion forces. VASP gives the energies, forces and stresses, and our own optimiser moves the atoms and the cell, with the stress corrected for the finite cutoff."}, "values": {"volume_Å3_per_atom": 10.9, "density_g_per_cm3": 6.91, "formation_energy_eV_per_atom": -2.665, "cohesive_energy_eV_per_atom": 6.15, "band_gap_eV": 3.78, "least_direct_gap_eV": 3.87, "magnetic_order": "none"}, "structure": {"cell": {"a": 4.678, "b": 5.678, "c": 4.923, "beta": 90.52}, "sites": [["Mg", "2e", 0, 0.1702, 0.25], ["W", "2f", 0.5, 0.6823, 0.25], ["O", "4g", 0.2424, 0.1226, 0.5991], ["O", "4g", 0.2837, 0.3922, 0.0639]], "relaxed_in": "r²SCAN", "starting_structure": "a measured one from the Crystallography Open Database", "before_relaxation": {"space_group": "P2/c", "cell": {"a": 4.695, "b": 5.683, "c": 4.937, "beta": 90.93}, "sites": [["Mg", "2e", 0, 0.175, 0.25], ["W", "2f", 0.5, 0.6818, 0.25], ["O", "4g", 0.245, 0.123, 0.599], ["O", "4g", 0.28, 0.394, 0.065]]}}, "measured": ["Measured at an unlisted temperature: a = 4.695 Å, b = 5.683 Å, c = 4.937 Å and β = 90.93° (Zeitschrift für Kristallographie 207, 193, 1993; COD 9013903). The relaxed volume is 0.7% smaller. In the measured cell, the relaxed fractional coordinates put every atom within 0.03 Å of its measured place."], "notes_on_the_results": {"notes": ["Relaxed MgWO₄: space group P2/c, 12 atoms in the primitive cell, 10.90 Å³ per atom, 6.91 g/cm³", "Neighbours: Mg has 6 O (2 at 2.05, 2 at 2.07 and 2 at 2.15 Å) [MgO₆ octahedron, angles 79 to 104°]. W has 6 O (2 at 1.79, 2 at 1.90 and 2 at 2.14 Å) [WO₆ octahedron, uneven bonds, angles 75 to 104°]. O1 has 1 W at 1.79 Å and 2 Mg at 2.07 and 2.15 Å. O2 has 2 W at 1.90 and 2.14 Å and 1 Mg at 2.05 Å. The shortest Mg–Mg distance is 3.13 Å, W–W 3.22 Å and Mg–W 3.48 Å.", "Formation energy: −2.665 eV per atom, from hcp Mg (space group P6_3/mmc), bcc W (space group Im-3m) and O₂ molecules.", "Cohesive energy: 6.15 eV per atom, from free atoms. The elements' own are Mg 1.71, W 7.98, O 2.81. These all leave out spin–orbit coupling, which usually lowers a free atom's energy more than a bound one's, and so would probably lower the crystal's cohesive energy by up to about 0.06 eV per atom.", "Magnetism: no moments survive from a start with parallel spins.", "Band gap (r²SCAN): 3.78 eV, indirect, from the zone-boundary point k = (0.5, 0, 0) to the zone-boundary point k = (0, 0.5, 0). The least direct gap is 3.87 eV, at the zone-boundary point k = (0, 0.5, 0). Here k is in the reciprocal axes of the conventional cell."]}, "run_times": {"this_calculation": ["VASP, r²SCAN single point, 2 runs (12 atoms): 2.3 min (36 k-points, spin-polarised, light settings) and 3.1 min (144 k-points) on 4 vCPUs (AMD EPYC).", "The learned potential PET-OMat, finite-difference Hessian to precondition DFT's relaxation (12 atoms): 10 s on 4 vCPUs (AMD EPYC).", "VASP, r²SCAN relaxation (12 atoms, 36 k-points, 2 steps): 67 s on 16 vCPUs (Intel Xeon).", "VASP, r²SCAN single point with band energies (12 atoms, 72 k-points, bands at 213 k-points): 3.4 min on 16 vCPUs (Intel Xeon).", "Together these used 95 vCPU-minutes."]}}